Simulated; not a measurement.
{"step": "C2H2* → 2 CH*", "face": "Mo(111)", "about": "Part of a network of reactions for the thermal atomic layer deposition of Mo on itself. The slab was cut from the crystal at rev-vdW-DF2's lattice (a = 3.149 Å), and is 9.7 Å thick, with its lowest 50% of atoms held. In rev-vdW-DF2 its surface energy is 8% above that of the lowest face that was tried, (110). In rev-vdW-DF2's tests of this slab with Cl, CO and an adatom, a finer k-mesh than the energies' moved an energy of adsorption by up to 0.03 eV (1.5%), a wider cell (where the site was the same) by 0.010 eV (0.6%), and more held layers by 0.06 eV (3.7%), where the percentages are of those energies' mean size.", "method": "Plane-wave PAW DFT in our DFT code. rev-vdW-DF2 made the structures and vibrations, from starts that learned potentials proposed, and r²SCAN+rVV10, optB88-vdW and RPBE are single points on those structures. optB88-vdW is close kin to rev-vdW-DF2, so their agreement shows little, and RPBE has no dispersion, so it binds large fragments too weakly. A star marks what is adsorbed. Each fragment is alone in its cell on a clean face, where a film that grows is crowded and rough. Energies are electronic, with no zero-point energy unless they say so. The slab is Mo84, with its lowest 42 atoms held, in a cell of 1.20 nm² by 25 Å, with a dipole correction. Its k-mesh is 2×2 shifted for structures and 3×3 shifted for energies, which are extrapolated from a Gaussian smearing of 0.2 eV. Each energy had a search for lower electronic states. rev-vdW-DF2's also tested for a magnet, and the other methods have spin only where it found one. Wavenumbers are with the slab held still, so by the reduced mass the stretch of a bond to one of its atoms is too low, by up to about half where that atom is much the lighter. Reactants and products are each at their lowest found, and apart, from runs that aren't among those timed here. Free molecules and solids were relaxed in rev-vdW-DF2 too, in cells and meshes of their own, and each method has one cutoff for them and the slab. Atoms count as bonded within 1.22 times the sum of their covalent radii plus 0.1 Å, and hollows of different stacking aren't told apart.", "search": "The learned potential PET-MAD began 18 scans and 40 guesses with the bonds half made, and refined the lowest, which it also tried at 24 other places. Another learned potential climbed from 32 copies of the lowest tops. DFT tried 1 of the lowest paths, and a lower one may exist. Moves between sites and conformers are taken to be faster than the step. One calculator jumped between all these structures, which is the likely cause of any warning on its trajectory's energy.", "known_errors": ["Against 15 barriers of small molecules on Ru, Rh, Ir and NiAl, derived from measurements (three are those of functionals that match molecular beams, one of them RPBE), the mean absolute error was 0.41 eV (46% of the mean size) in rev-vdW-DF2, 0.50 (55%) in r²SCAN+rVV10, 0.35 (39%) in optB88-vdW and 0.16 (18%) in RPBE. On average rev-vdW-DF2 put the 7 from the gas 0.56 eV (77%) too low, the 5 splittings on the surface 0.29 eV (31%) too low and the 3 recombinations 0.28 eV (22%) too high. In rev-vdW-DF2, 29 differences between them of over 0.2 eV (0.87 on average) were 58% off, and 86% had the right sign. So rev-vdW-DF2 missed our pass mark (0.2 eV and 25%, with differences under 50% off and 85% right in sign). RPBE met it. Trends between faces are barely tested. No measured case had a halogen, a precursor or a large ligand, or was on Mo or a silicide.", "A random 162 steps were searched again on PET-MAD alone, about three times as hard and from another seed. In rev-vdW-DF2 its top was over 0.1 eV lower (about 14% of a typical barrier) in 24, and that much higher in 11. Only 10 of the lower ones were converged saddles that lead to the products, and those were at most 0.5 eV lower.", "As a test of the program alone, VASP made r²SCAN+rVV10 single points on the same structures for 1099 steps of smaller fragments without spin. Its barriers differed from our DFT code's by a mean 0.004 eV (0.6% of their mean size), and by at most 0.03."], "outcome": "The top is a saddle that was converged on DFT's forces, with a negative curvature along its mode. DFT relaxations from its two sides gave the structures before and after it. Those could stop at 0.05 eV/Å, so either may be a shelf and no true minimum.", "top_above_the_reactants_eV": {"rev-vdW-DF2": 1.01, "r²SCAN+rVV10": 1.08, "optB88-vdW": 0.89, "RPBE": 0.88, "range": "0.20 eV, 21% of their mean size (0.19 eV without RPBE)"}, "top_above_the_free_molecule_eV": {"rev-vdW-DF2": -2.47, "r²SCAN+rVV10": -2.7, "optB88-vdW": -2.34, "RPBE": -1.71, "range": "0.99 eV, 43% of their mean size (0.36 eV without RPBE)", "signs": "agree"}, "reaction_energy_eV": {"rev-vdW-DF2": 0.1, "r²SCAN+rVV10": 0.14, "optB88-vdW": 0.06, "RPBE": 0.09, "range": "0.08 eV, of values near zero (0.08 eV without RPBE)", "signs": "agree"}, "rates": {"about": "By transition-state theory, at kT/h over the highest in free energy of the top and the two sides, with no tunnelling, diffusion or count of equivalent paths. Where two fragments meet, a constant is per site, and is to be multiplied by both coverages. The adsorbate's atoms vibrate harmonically on a rigid slab, with imaginary modes and those under 50 cm⁻¹ raised to that, which understates the entropy of what is loosely bound.", "°C": [200, 300, 400], "forward": {"rev-vdW-DF2_zero_point_change_to_the_top_eV": -0.08, "rev-vdW-DF2_prefactor_over_the_top_at_300_°C_per_s": "1.7e+13", "log10_rate_constant_per_s": {"rev-vdW-DF2": [3.1, 5.0, 6.3], "r²SCAN+rVV10": [2.5, 4.4, 5.8], "optB88-vdW": [4.4, 6.0, 7.2], "RPBE": [4.6, 6.2, 7.3], "range": [2.1, 1.8, 1.5], "range_without_RPBE": [1.9, 1.6, 1.4]}}, "backward": {"rev-vdW-DF2_zero_point_change_to_the_top_eV": -0.01, "rev-vdW-DF2_prefactor_over_the_top_at_300_°C_per_s": "7.5e+12", "log10_rate_constant_per_s": {"rev-vdW-DF2": [3.3, 5.0, 6.2], "r²SCAN+rVV10": [3.0, 4.8, 6.0], "optB88-vdW": [4.1, 5.6, 6.7], "RPBE": [4.6, 6.1, 7.1], "range": [1.6, 1.3, 1.1], "range_without_RPBE": [1.1, 0.8, 0.7]}}, "from_the_gas": {"about": "Of an ideal gas that is trapped at every collision, and then either leaves or takes this step, on 15 sites a nm².", "collisions_per_site_and_s_at_10_Pa": [16000.0, 14000.0, 13000.0], "log10_chance_per_collision": {"rev-vdW-DF2": [0.0, 0.0, 0.0], "r²SCAN+rVV10": [0.0, 0.0, 0.0], "optB88-vdW": [0.0, 0.0, 0.0], "RPBE": [0.0, 0.0, 0.0], "range": [0.0, 0.0, 0.0], "range_without_RPBE": [0.0, 0.0, 0.0]}}}, "in_rev-vdW-DF2": {"apart": {"C2H2*": "C to 4 Mo (×2)", "CH*": "C to 4 Mo"}, "along_the_path": {"before": {"eV_against_the_top_on_the_structures_mesh": -0.98, "parting_C1–C3_Å": 1.48, "bonded": "C to 4 Mo (×2)"}, "top": {"eV_against_the_top_on_the_structures_mesh": 0.0, "parting_C1–C3_Å": 3.04, "bonded": "C to 4 Mo; C to 2 Mo"}, "after": {"eV_against_the_top_on_the_structures_mesh": -0.85, "parting_C1–C3_Å": 4.51, "bonded": "C to 4 Mo (×2)"}}, "at_the_top": {"bonds_to_the_slab_Å": {"C1–Mo(s)": [2.09, 2.17, 2.21, 2.22], "C3–Mo(s)": [2.0, 2.12]}, "own_bonds_Å": {"C1–H2": 1.11, "C3–H4": 1.1}, "bader_charge_e": -1.85, "bader_charges_e": {"C1": -1.06, "H2": 0.05, "C3": -0.88, "H4": 0.04}, "work_function_eV": {"clean": 4.27, "with_it": 4.2}, "d_band_centre_of_the_bonded_atoms_when_clean_eV": -0.16, "largest_move_of_a_slab_atom_Å": 0.19, "wavenumbers_cm-1": "65 263 337 433 461 524 557 587 628 631 2901 2970", "structure_Å": "C1 0.00 0.00 0.46; H2 -0.25 -0.42 1.46; C3 -2.83 -0.84 1.18; H4 -2.74 -0.58 2.25; Mo(s) -0.71 -0.79 -1.48; Mo(s) 1.11 1.34 -0.70; Mo(s) -1.51 1.51 0.09; Mo(s) 1.78 -1.22 0.02; Mo(s) -3.31 -0.27 -0.67; Mo(s) -2.43 -2.62 0.11"}}, "notes": ["No barrier was sought between the gas and its adsorbed state."], "doubts": ["Some of these results are doubtful; see the notes after them."], "notes_on_the_results": {"doubts": ["On a rigid slab the saddle has no imaginary mode, so its lowest one is left out of the rates."]}, "run_times": ["a search for a fragment's poses with the learned potential PET-MAD (88 atoms): 139 s on 16 vCPUs (AMD EPYC).", "a search for a step's saddles with the learned potential PET-MAD (88 atoms): 760 s on 16 vCPUs (AMD EPYC).", "rev-vdW-DF2 search for a saddle and its ends in our DFT code, with the learned potential PET-MAD choosing the steps (88 atoms): 2,631 s on 16 vCPUs (AMD EPYC).", "rev-vdW-DF2 relaxation of a slab in our DFT code (84 atoms): 71 s on 16 vCPUs (Intel Xeon).", "rev-vdW-DF2 single point on a slab in our DFT code, with a search for lower electronic states, 3 runs (84 to 88 atoms): 55 to 929 s each on 16 vCPUs (AMD EPYC, Intel Xeon).", "r²SCAN+rVV10 single point on a slab in our DFT code, with a search for lower electronic states, 2 runs (84 to 88 atoms): 183 to 414 s each on 16 vCPUs (AMD EPYC, Intel Xeon).", "optB88-vdW single point on a slab in our DFT code, with a search for lower electronic states, 2 runs (84 to 88 atoms): 81 to 94 s each on 16 vCPUs (AMD EPYC, Intel Xeon).", "RPBE single point on a slab in our DFT code, with a search for lower electronic states, 2 runs (84 to 88 atoms): 64 to 168 s each on 16 vCPUs (Intel Xeon).", "searches for saddles and their ends with a learned potential, and not DFT (88 atoms): 14 s on one shared H100.", "rev-vdW-DF2 force constants of an adsorbate by finite differences in our DFT code (88 atoms): 867 s on 16 vCPUs (Intel Xeon)."]}